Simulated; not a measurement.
{"formula": "Ti4Nb3", "space_group": "I4/mmm", "property": "magnetic ground state among collinear orders", "method": {"name": "r²SCAN", "program": "dft", "known_error": "On metals with no moment on V to Ni or in an f shell in our tests, it told rightly whether a magnet has a net moment or is an antiferromagnet in 4 of 7, gave moments to 7 of 18 that have no magnetic order, and made weak magnets' moments several times too large. Its competing phases and elements may have used any of our builds. Put on one zero, their energies agreed within 0.13 meV per atom in nine of ten, but about one magnetic run in fifty ended in another state."}, "notes": ["The moments are spins alone, and a site's is that within a sphere whose radius is about 0.4 of its atom's shortest bond.", "A label such as Ti1 counts that element's sites, in the structure's order.", "r²SCAN can give a metal moments that are too large, or that the real one lacks, and can choose the wrong order."], "caution": "Some of these results are doubtful; see the notes after them.", "values": {"magnetic_order": "antiferromagnetic", "kind_of_order_is_decided_in_this_method": true, "net_moment_μB_per_formula_unit": 0.0, "site_moments_μB": {"Ti1": [0.07, -0.07], "Ti2": [1.01, -1.01], "Nb2": [0.05, -0.05]}, "list_of_orders": [{"order": "the ground state's order (spins opposed in all of the Ti2–Ti2 pairs at 3.15 Å and all at 3.29 Å)", "energy_meV_per_magnetic_atom": -86}, {"order": "spins opposed in half of the Ti1–Ti2 pairs at 2.90 Å, none of the Ti2–Ti2 pairs at 3.15 Å and all at 3.29 Å", "energy_meV_per_magnetic_atom": -3.8}, {"order": "parallel spins", "energy_meV_per_magnetic_atom": 0}]}, "structure": {"cell": {"a": 3.291, "c": 22.861}, "sites": [["Ti", "4e", 0, 0, 0.1444], ["Ti", "4e", 0, 0, 0.4311], ["Nb", "2a", 0, 0, 0], ["Nb", "4e", 0, 0, 0.2838]], "relaxed_in": "r²SCAN", "starting_structure": "a calculated one from the Alexandria database"}, "ground_state": {"method": "r²SCAN", "program": "dft", "energy_above_hull_meV_per_atom": 48}, "notes_on_the_results": {"notes": ["By their coarse meshes of k-points, the list's energies can be several meV off.", "Spins are opposed in all of the Ti2–Ti2 pairs at 3.15 Å and in all at 3.29 Å.", "This is the lowest state found from 28 collinear starts. The list's distances and energies, per magnetic atom, are from rougher runs with fewer k-points, on one structure close to the final one. With the two compared states relaxed and with the full k-points, this state lies 77 meV per magnetic atom below parallel spins. The list leaves out further states, from +8.6 up. The atoms that count as magnetic here are half of the Ti.", "In its magnetic order, a distortion strains the crystal by up to 0.2%, which is averaged out in the structure that is given."]}}